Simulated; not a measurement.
{"series": "Exchange of NMe2 in Sb(NMe2)3 with a co-reactant, in the gas", "what_changes": "the co-reactant", "about": "These values are gathered from the members' own records, and the series may have further members that aren't given here. A pair of members is compared in the methods that have both. The methods disagree on it if two put it in opposite orders, each by more than any stated margin, and it's otherwise too close to tell if one is within that margin. Signs are counted likewise. A percentage is null where the mean size is within the margin. Agreement between methods doesn't show that they're right.", "quantities": [{"quantity": "the reaction's enthalpy at 298 K, in kJ/mol", "methods_and_checks": ["Single points, in Gaussian bases, on PBE0-D3(BJ) structures, with shared vibrational and spin–orbit terms. CCSD(T) is in a triple-zeta basis, with MP2's correction to quadruple zeta. A member may never have been made. The check that follows covers only the members that are marked as within it. On 30 measured exchange enthalpies (nearly all the mean, per ligand, of replacing all of a centre's halides, methyls or hydrides with HF or water), ωB97M-V is off by a mean of 5 kJ/mol (11%), and passes the marks that were set beforehand."], "members": [{"member": "HF, which leaves F on the centre and gives H–NMe2", "ωB97M-V": -69.9, "PBE0-D3(BJ)": -65.1, "r²SCAN-D4": -76.0, "ωB97M(2)": -66.4, "CCSD(T)": -57.7}, {"member": "NH3, which leaves NH2 on the centre and gives H–NMe2", "ωB97M-V": 6.5, "PBE0-D3(BJ)": 5.9, "r²SCAN-D4": 5.8, "ωB97M(2)": 7.7, "CCSD(T)": 8.4}, {"member": "H2O, which leaves OH on the centre and gives H–NMe2", "ωB97M-V": -27.6, "PBE0-D3(BJ)": -24.2, "r²SCAN-D4": -31.1, "ωB97M(2)": -26.2, "CCSD(T)": -21.9}], "agreement": {"margin": 4.0, "all methods": {"on_each_member's_sign": {"agree": 3, "disagree": 0}, "on_each_pair's_order": {"agree": 3, "disagree": 0}}, "PBE0-D3(BJ) against ωB97M-V": {"on_each_member's_sign": {"agree": 3, "disagree": 0}, "on_each_pair's_order": {"agree": 3, "disagree": 0}, "mean_difference": 2.53, "mean_absolute_difference_as_percent_of_the_mean_size": 8.5, "mean_absolute_difference_in_changes_between_members_as_percent_of_their_mean_size": 7.1}, "r²SCAN-D4 against ωB97M-V": {"on_each_member's_sign": {"agree": 3, "disagree": 0}, "on_each_pair's_order": {"agree": 3, "disagree": 0}, "mean_difference": -3.43, "mean_absolute_difference_as_percent_of_the_mean_size": 9.9, "mean_absolute_difference_in_changes_between_members_as_percent_of_their_mean_size": 7.1}, "ωB97M(2) against ωB97M-V": {"on_each_member's_sign": {"agree": 3, "disagree": 0}, "on_each_pair's_order": {"agree": 3, "disagree": 0}, "mean_difference": 2.03, "mean_absolute_difference_as_percent_of_the_mean_size": 5.9, "mean_absolute_difference_in_changes_between_members_as_percent_of_their_mean_size": 3.0}, "CCSD(T) against ωB97M-V": {"on_each_member's_sign": {"agree": 3, "disagree": 0}, "on_each_pair's_order": {"agree": 3, "disagree": 0}, "mean_difference": 6.6, "mean_absolute_difference_as_percent_of_the_mean_size": 19.0, "mean_absolute_difference_in_changes_between_members_as_percent_of_their_mean_size": 13.5}}}, {"quantity": "the saddle point's enthalpy over the separate reactants at 298 K, in kJ/mol", "methods_and_checks": ["Single points, in Gaussian bases, on PBE0-D3(BJ) structures, with shared vibrational and spin–orbit terms. CCSD(T) is in a triple-zeta basis, with MP2's correction to quadruple zeta. A member may never have been made. The check that follows covers only the members that are marked as within it. A check on 9 measured activation energies (of β-hydride elimination from alkyls of B, Al and Ga, and of the decay of SiH4, Si2H6 and GeH4) missed its marks, as only 5 gave a saddle in PBE0. With ωB97M-V added for such saddles, 9 of the same cases give one, and ωB97M-V is off by a mean of 10 kJ/mol (6.3%), and most on Si2H6, whose saddle lies under its products. Its changes between like molecules are 83% off, and too few are clear for a verdict. Any complex of the two reactants isn't calculated here. Where a Lewis acid meets a base such as NH3 or H2O, the barrier from their complex can be higher by 100 kJ/mol or more."], "members": [{"member": "HF, which leaves F on the centre and gives H–NMe2", "note": "The saddle lies below the separate reactants, which first bind to each other.", "ωB97M-V": -41.7, "PBE0-D3(BJ)": -46.4, "r²SCAN-D4": -55.4, "ωB97M(2)": -39.4, "CCSD(T)": -35.9}, {"member": "NH3, which leaves NH2 on the centre and gives H–NMe2", "ωB97M-V": 75.9, "PBE0-D3(BJ)": 62.8, "r²SCAN-D4": 57.5, "ωB97M(2)": 77.0, "CCSD(T)": 74.4}, {"member": "H2O, which leaves OH on the centre and gives H–NMe2", "ωB97M-V": 21.9, "PBE0-D3(BJ)": 13.7, "r²SCAN-D4": 5.4, "ωB97M(2)": 22.8, "CCSD(T)": 23.6}], "agreement": {"margin": 4.0, "all methods": {"on_each_member's_sign": {"agree": 3, "disagree": 0}, "on_each_pair's_order": {"agree": 3, "disagree": 0}}, "PBE0-D3(BJ) against ωB97M-V": {"on_each_member's_sign": {"agree": 3, "disagree": 0}, "on_each_pair's_order": {"agree": 3, "disagree": 0}, "mean_difference": -8.67, "mean_absolute_difference_as_percent_of_the_mean_size": 18.6, "mean_absolute_difference_in_changes_between_members_as_percent_of_their_mean_size": 7.1}, "r²SCAN-D4 against ωB97M-V": {"on_each_member's_sign": {"agree": 3, "disagree": 0}, "on_each_pair's_order": {"agree": 3, "disagree": 0}, "mean_difference": -16.2, "mean_absolute_difference_as_percent_of_the_mean_size": 34.8, "mean_absolute_difference_in_changes_between_members_as_percent_of_their_mean_size": 4.0}, "ωB97M(2) against ωB97M-V": {"on_each_member's_sign": {"agree": 3, "disagree": 0}, "on_each_pair's_order": {"agree": 3, "disagree": 0}, "mean_difference": 1.43, "mean_absolute_difference_as_percent_of_the_mean_size": 3.1, "mean_absolute_difference_in_changes_between_members_as_percent_of_their_mean_size": 1.2}, "CCSD(T) against ωB97M-V": {"on_each_member's_sign": {"agree": 3, "disagree": 0}, "on_each_pair's_order": {"agree": 3, "disagree": 0}, "mean_difference": 2.0, "mean_absolute_difference_as_percent_of_the_mean_size": 6.5, "mean_absolute_difference_in_changes_between_members_as_percent_of_their_mean_size": 6.2}}}]}